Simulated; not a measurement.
{"fragment": "SiH2", "formula": "SiH2", "face": "CoSi₂(110)", "about": "Part of a network of reactions for the thermal atomic layer deposition of CoSi2 on itself. The slab was cut from the crystal at rev-vdW-DF2's lattice (a = 5.349 Å), and is 7.6 Å thick, with its lowest 60% of atoms held and Co and Si outermost. In rev-vdW-DF2 its surface energy is 16% above that of the lowest face that was tried, (111), at chemical potentials midway between those of the film's equilibria with its two neighbouring solids. In rev-vdW-DF2's tests of this slab with Cl, CO and an adatom, a finer k-mesh than the energies' moved an energy of adsorption by up to 0.03 eV (1.8%), a wider cell (where the site was the same) by 0.02 eV (1.3%), and more held layers by 0.03 eV (1.8%), where the percentages are of those energies' mean size.", "method": "Plane-wave PAW DFT. rev-vdW-DF2 made the structures and vibrations, from starts that learned potentials proposed, and r²SCAN+rVV10, optB88-vdW and RPBE are single points on those structures. optB88-vdW is close kin to rev-vdW-DF2, so their agreement shows little, and RPBE has no dispersion, so it binds large fragments too weakly. A star marks what is adsorbed. Each fragment is alone in its cell on a clean face, where a film that grows is crowded and rough. Energies are electronic, with no zero-point energy unless they say so. The slab is Co30Si60, with its lowest 54 atoms held, in a cell of 1.21 nm² by 25 Å, with a dipole correction. Its k-mesh is 2×2 shifted for structures and 3×3 shifted for energies, which are extrapolated from a Gaussian smearing of 0.2 eV. Each energy had a search for lower electronic states. rev-vdW-DF2's also tested for a magnet, and the other methods have spin only where it found one. Free molecules and solids were relaxed in rev-vdW-DF2 too, in cells and meshes of their own, and each method has one cutoff for them and the slab. Atoms count as bonded within 1.22 times the sum of their covalent radii plus 0.1 Å, and hollows of different stacking aren't told apart. Wavenumbers are with the slab held still, so by the reduced mass the stretch of a bond to one of its atoms is too low, by up to about half where that atom is much the lighter.", "search": "The learned potential PET-MAD relaxed 32 starts, which were made by docking it at random sites. It then tried 16 changes to the lowest. Another learned potential relaxed 96 more starts. DFT relaxed 4 of the proposed structures.", "known_errors": ["Against 9 binding energies of H, O and small molecules on Ru, Rh and Ir, derived from measurements, the mean absolute error was 0.33 eV (29% of the mean size) in rev-vdW-DF2, 0.49 (43%) in r²SCAN+rVV10, 0.33 (29%) in optB88-vdW and 0.29 (25%) in RPBE. In rev-vdW-DF2, all of them were too strong. RPBE's error is mostly that of NH₃ and two alkanes, which it binds too weakly or not at all. In rev-vdW-DF2, 7 differences between them of over 0.2 eV (0.61 on average) were 25% off, and 100% had the right sign. So rev-vdW-DF2 missed our pass mark (0.2 eV and 25%, with differences under 50% off and 85% right in sign). Trends between faces are barely tested. No measured case had a halogen, a precursor or a large ligand, or was on Mo or a compound.", "A random 75 early fragments were searched again, about three times as hard and from another seed. In rev-vdW-DF2 that found a state over 0.1 eV lower (3% of a mean formation energy) in 6 of them, by at most 0.8 eV. The larger ones among them had had about 50 to 65 starts on PET-MAD, where later ones have 112."], "first_starts_that_became_something_else_on_PET-MAD": {"SiH* + H*": 7, "2 H* + Si*": 4}, "formation_energy_eV": {"reaction": "SiH4(g) → SiH2* + H2(g)", "rev-vdW-DF2": -0.74, "r²SCAN+rVV10": -0.96, "optB88-vdW": -0.57, "RPBE": -0.38, "range": "0.58 eV, 88% of their mean size (0.39 eV without RPBE)", "signs": "agree"}, "in_rev-vdW-DF2": {"bonded": "Si to 1 Co and 2 Si; H to 1 Co", "bonds_to_the_slab_Å": {"Si1–Co(s)": [2.26], "Si1–Si(s)": [2.44, 2.44], "H3–Co(s)": [1.6]}, "own_bonds_Å": {"Si1–H2": 1.49, "Si1–H3": 1.76}, "bader_charge_e": -0.03, "bader_charges_e": {"Si1": 0.97, "H2": -0.6, "H3": -0.4}, "work_function_eV": {"clean": 5.09, "with_it": 4.91}, "d_band_centre_of_the_bonded_atoms_when_clean_eV": -1.17, "largest_move_of_a_slab_atom_Å": 0.13, "wavenumbers_cm-1": "156 223 315 479 489 537 924 1593 2129", "poses_and_their_eV_above_it_on_the_structures_mesh": [["Si to 1 Co and 2 Si; H to 1 Co", 0.0], ["Si to 1 Co and 2 Si", 0.1], ["Si to 1 Co and 1 Si", 0.1], ["Si to 2 Si", 0.27]], "structure_Å": "Si1 0.00 0.00 1.43; H2 0.30 0.10 2.89; H3 -1.65 -0.56 1.72; Co(s) -1.73 -0.60 0.12; Si(s) -1.00 1.73 0.02; Si(s) 0.29 -1.97 0.02"}, "run_times": ["a search for a fragment's poses with the learned potential PET-MAD (93 atoms): 198 s on 16 vCPUs (Intel Xeon).", "relaxations with a learned potential, and not DFT (93 atoms): 14 s on one shared H100.", "rev-vdW-DF2 relaxation of a slab, 5 runs (90 to 93 atoms): 25 to 146 s each on 16 vCPUs (AMD EPYC, Intel Xeon).", "rev-vdW-DF2 single point on a slab, with a search for lower electronic states, 3 runs (90 to 93 atoms): 59 to 1,291 s each on 16 vCPUs (AMD EPYC, Intel Xeon).", "r²SCAN+rVV10 single point on a slab, with a search for lower electronic states, 2 runs (90 to 93 atoms): 132 to 306 s each on 16 vCPUs (AMD EPYC, Intel Xeon).", "optB88-vdW single point on a slab, with a search for lower electronic states, 2 runs (90 to 93 atoms): 78 to 154 s each on 16 vCPUs (Intel Xeon).", "RPBE single point on a slab, with a search for lower electronic states, 2 runs (90 to 93 atoms): 38 to 112 s each on 16 vCPUs (AMD EPYC, Intel Xeon).", "rev-vdW-DF2 force constants of an adsorbate by finite differences in the DFT code (93 atoms): 233 s on 16 vCPUs (AMD EPYC)."]}